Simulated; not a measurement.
{"formula": "NaYbP2S6", "space_group": "P-1", "property": "plasma frequency and Fermi velocity", "method": {"name": "r²SCAN+rVV10", "program": "The DFT code and BoltzTraP2 26.3.1", "known_error": "In our tests on 28 metals, its plasma frequencies missed the measured ones by 13% in the median and were mostly too high, most of all in the magnets Fe and FeSn, at 1.7 and 2.6 times the measured."}, "notes": ["BoltzTraP2 interpolated the bands from 631 irreducible k-points. The sums over the Fermi surface are at 300 K, without spin–orbit coupling. The plasma frequency is Drude's, unscreened. All electrons are taken to have one mean free path λ, which isn't calculated. Correlations that make electrons heavier are left out.", "These are the figures of the magnetic order that is given, and can change much with that order.", "The remaining notes are on the crystal's structure and ground state.", "r²SCAN binds trivalent Yb too weakly, by about 0.6 eV for each Yb atom beyond its usual error, and divalent YbCl₂ by 0.4, in our tests against measurement. It also puts Yb's filled 4f levels too high, which narrows the gap of a compound of divalent Yb or closes it."], "caution": "Some of these results are doubtful; see the notes after them.", "values": {"plasma_frequency_eV": 0.84, "rms_fermi_velocity_1e5_m_per_s": 0.95, "resistivity_times_mean_free_path_1e-16_ohm_m2": 150, "lowest_plasma_frequency_eV": 0.09, "highest_plasma_frequency_eV": 1.45, "resistivity_times_mean_free_path_along_best_axis_1e-16_ohm_m2": 56.0, "resistivity_times_mean_free_path_along_worst_axis_1e-16_ohm_m2": null, "spin_polarisation_of_current_percent": 60}, "structure": {"cell": {"a": 6.693, "b": 7.261, "c": 9.741, "alpha": 88.62, "beta": 77.33, "gamma": 88.92}, "sites": [["Na", "2i", 0.0148, 0.3806, 0.2903], ["Yb", "2i", 0.4286, 0.1221, 0.7148], ["P", "2i", 0.2887, 0.0694, 0.0671], ["P", "2i", 0.4394, 0.3945, 0.4386], ["S", "2i", 0.1725, 0.0061, 0.2682], ["S", "2i", 0.1343, 0.2459, 0.9705], ["S", "2i", 0.1737, 0.3054, 0.5632], ["S", "2i", 0.3414, 0.8087, 0.5712], ["S", "2i", 0.3814, 0.8397, 0.9413], ["S", "2i", 0.4175, 0.5163, 0.2545]], "relaxed_in": "r²SCAN+rVV10", "starting_structure": "a calculated one from the Materials Project"}, "ground_state": {"method": "r²SCAN+rVV10", "program": "dft", "energy_above_hull_meV_per_atom": 50, "magnetic_order": "ferromagnetic", "kind_of_order_is_decided_in_this_method": false}, "notes_on_the_results": {"notes": ["The plasma frequency is 1.45 eV along a, 0.14 at 16° from the normal to the ac plane and 0.09 at 17° from the normal to the ab plane, with a root mean square of 0.84.", "The resistivity times λ is 56.0 × 10⁻¹⁶ Ω m² along a, 727 at 23° from the normal to the ac plane and 1300 at 18° from [011], with a harmonic mean of 150. A product of over 999 isn't given as a value, since it is only rough, and the k-mesh's noise can make it far too low.", "The mean plasma frequency is 0.75 eV for the majority spin and 0.38 eV for the minority spin, which add in squares. In these sums the two spins have 0.05 and 0.64 states per eV and atom, with root-mean-square velocities of 3.04 and 0.44 × 10⁵ m/s. With one relaxation time, the current's spin polarisation is 60%, in favour of the majority spin.", "A plasma frequency under 0.2 eV may be mostly the k-mesh's noise.", "Its free electrons move almost only along one direction. Such a metal often opens a gap by a Peierls distortion, which needs a larger cell or less symmetry than the relaxation allows.", "The remaining notes are on the crystal's structure and ground state.", "The crystal's relaxation moved far from the starting structure.", "The crystal lies 50 meV per atom above another structure of this formula, a measured one (COD 1526108) in space group P-1 too but with its atoms arranged differently.", "The magnetic order is undecided, since the lowest states are too close to rank with confidence. DFT often gives a metal weak moments that the real one lacks, so this one's may not be real.", "Spin–orbit coupling takes the ground state's density of states at the Fermi level from 0.52 to 0.89 per eV per atom. So large a change may come from a sharp peak, and is then unreliable."]}, "run_times": {"this_property": ["r²SCAN+rVV10 single point with band energies, with its SCF unconverged, 6 runs (20 atoms, 192 k-points, spin-polarised): from 9.3 min (bands at 316 k-points) to 14 min (bands at 320 k-points) on 16 vCPUs (AMD EPYC), summing to 66 min.", "r²SCAN+rVV10 single point with band energies, 6 runs (20 atoms, 192 k-points, spin-polarised): from 13 min (bands at 85 k-points) to 19 min (bands at 315 k-points) on 32 vCPUs (AMD EPYC), summing to 91 min.", "BoltzTraP2, band interpolation and Boltzmann transport, 3 runs (20 atoms, 14 bands): from 3 s (85 irreducible k-points) to 4 s (631 irreducible k-points) on 4 vCPUs (AMD EPYC), summing to 11 s.", "Together these used 66 vCPU-hours."]}}